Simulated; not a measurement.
{"formula": "KBaB5O9", "space_group": "P2_1/c", "property": "the gap and the moments in a hybrid functional", "method": {"name": "a hybrid functional, starting from the crystal as relaxed in r²SCAN", "program": "dft", "settings": {"hybrid": "r2SCAN0"}, "run_in": "r²SCAN0", "as_run": ["The DFT code calculated the crystal as relaxed in r²SCAN, with no atom moved, in r²SCAN0, which has 25% exact exchange at every range, with the rest of exchange and correlation from r²SCAN."], "in_general": "Bands and any moments are made self-consistent in the hybrid from the ground state's magnetic order, with atoms held and without spin–orbit coupling. The less a crystal screens, the more exact exchange it needs. In our tests against 125 nonmagnetic solids' measured gaps, HSE06 was mostly nearer where PBE0 gave under 5 eV, which averaged 0.5 too wide. PBE0 was nearer above. Beyond 6.5 eV both fell short. The DFT code gives the levels and the moments, and our own scripts find the band edges among them."}, "notes": ["The DFT code calculated the crystal as relaxed in r²SCAN, with no atom moved, in r²SCAN0, which has 25% exact exchange at every range, with the rest of exchange and correlation from r²SCAN."], "values": {"band_gap_by_r²SCAN0_in_eV": 7.8}, "structure": {"cell": {"a": 6.69, "b": 14.509, "c": 8.482, "beta": 104.49}, "sites": [["K", "4e", 0.0335, 0.0856, 0.3411], ["Ba", "4e", 0.4079, 0.7273, 0.4442], ["B", "4e", 0.0457, 0.1537, 0.8599], ["B", "4e", 0.0847, 0.2443, 0.6185], ["B", "4e", 0.2968, 0.5617, 0.729], ["B", "4e", 0.3313, 0.1155, 0.7288], ["B", "4e", 0.42, 0.548, 0.1739], ["O", "4e", 0.0078, 0.1848, 0.0156], ["O", "4e", 0.0147, 0.7305, 0.7604], ["O", "4e", 0.0912, 0.5744, 0.6964], ["O", "4e", 0.2456, 0.1891, 0.6038], ["O", "4e", 0.2595, 0.1299, 0.8733], ["O", "4e", 0.2828, 0.0256, 0.6529], ["O", "4e", 0.361, 0.6356, 0.1486], ["O", "4e", 0.3691, 0.0264, 0.2698], ["O", "4e", 0.4372, 0.6313, 0.7273]], "relaxed_in": "r²SCAN", "starting_structure": "a measured one from the Crystallography Open Database"}, "notes_on_the_results": {"notes": ["Band gap (r²SCAN0): 7.80 eV, indirect, from a point near k = (0.26, 0, 0.13) to Γ. At their nearest, the two edges' k-points lie 0.30 Å⁻¹ apart. The least direct gap is 7.82 eV, at Γ. r²SCAN's own gap is 5.62 eV, and its least direct gap is 5.64 eV. Here k is in the reciprocal axes of the conventional cell."]}, "run_times": {"this_calculation": ["r²SCAN0 single point with band energies (64 atoms, 8 k-points, bands at 5 k-points): 47 s on 32 vCPUs (AMD EPYC)."]}}